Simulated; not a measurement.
{"formula": "Li4Ni3SnO8", "space_group": "C2/m", "property": "magnetic ground state among collinear orders", "method": {"name": "r²SCAN+U (U = 2.4 eV on Ni)", "program": "dft", "known_error": "On oxides and halides with a U in our tests, it told rightly whether a magnet has a net moment or is an antiferromagnet in 158 of 184, missed measured ordered moments by 0.3 μB on average, and gave an order to 10 of 11 that really have none. Its competing phases and elements may have used any of our builds. Put on one zero, their energies agreed within 0.13 meV per atom in nine of ten, but about one magnetic run in fifty ended in another state."}, "notes": ["The moments are spins alone, and a site's is that within a sphere whose radius is about 0.4 of its atom's shortest bond.", "A label such as Ni1 counts that element's sites, in the structure's order.", "The values with spin–orbit coupling rest on a further run, with no atom moved and the spins started along c. All the others leave it out.", "In our tests on oxides of divalent Mn or Ni, the gap in r²SCAN with a U was mostly too narrow, by up to 1.8 eV."], "caution": "Some of these results are doubtful; see the notes after them.", "values": {"magnetic_order": "ferromagnetic", "kind_of_order_is_decided_in_this_method": true, "net_moment_μB_per_formula_unit": 4.0, "magnetisation_T": 0.32, "site_moments_μB": {"Ni1": 1.68, "Ni2": 1.02, "O1": -0.07, "O2": 0.14}, "with_spin_orbit": {"sizes_of_spin_moments_μB": {"Ni": {"from": 1.02, "to": 1.67}}, "net_spin_moment_μB_per_formula_unit": 4.0}, "without_it_on_the_same_k_points": {"sizes_of_spin_moments_μB": {"Ni": {"from": 1.02, "to": 1.68}}, "net_spin_moment_μB_per_formula_unit": 4.0}, "list_of_orders": [{"order": "parallel spins", "energy_meV_per_magnetic_atom": 0}, {"order": "spins opposed in none of the Ni1–Ni2 pairs at 2.95 Å and half of the Ni2–Ni2 pairs at 5.09 Å", "energy_meV_per_magnetic_atom": 3.4}, {"order": "spins opposed in half of the Ni1–Ni2 pairs at 2.95 Å and all of the Ni2–Ni2 pairs at 5.09 Å", "energy_meV_per_magnetic_atom": 4.5}, {"order": "spins opposed in all of the Ni1–Ni2 pairs at 2.95 Å and none of the Ni2–Ni2 pairs at 5.09 Å", "energy_meV_per_magnetic_atom": 5.2}]}, "structure": {"cell": {"a": 10.187, "b": 5.93, "c": 5.933, "beta": 125.79}, "sites": [["Li", "2a", 0, 0, 0], ["Li", "2b", 0, 0.5, 0], ["Li", "4e", 0.25, 0.25, 0], ["Ni", "2c", 0, 0, 0.5], ["Ni", "4f", 0.25, 0.25, 0.5], ["Sn", "2d", 0, 0.5, 0.5], ["O", "4i", 0.2483, 0, 0.7037], ["O", "4i", 0.2543, 0, 0.2407], ["O", "8j", 0.0171, 0.2513, 0.2744]], "relaxed_in": "r²SCAN+U (U = 2.4 eV on Ni)", "starting_structure": "a calculated one from the Alexandria database"}, "ground_state": {"method": "r²SCAN+U", "program": "dft", "energy_above_hull_meV_per_atom": 23}, "notes_on_the_results": {"notes": ["By their coarse meshes of k-points, the list's energies can be several meV off.", "This is the lowest state found from 12 collinear starts. The list's distances and energies, per Ni, are from rougher runs with fewer k-points, on the structure relaxed from parallel spins. With the two compared states relaxed and with the full k-points, the best other state lies 3.4 meV per Ni higher. The list leaves out further states, from +5.5 up.", "The electrons with a U may settle in several states, and this is the lowest that a search found in this cell."]}}